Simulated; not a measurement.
{"formula": "MnNb2Se6", "space_group": "C2/m", "property": "one free layer's structure and bands, and the energy to peel it off the crystal", "method": {"name": "r²SCAN+rVV10", "program": "dft", "known_error": "Layers with moments or a Hubbard U are all but untested against measurement, and in our tests of r²SCAN+rVV10 on others its exfoliation energies lay within the wide scatter of measurements for three crystals and 35% under the one measurement for a fourth, and of gapless layers only graphene has been compared, whose work function it put 0.3 eV too low."}, "notes": ["The layer's values leave out spin–orbit coupling.", "The free layer keeps the order of spins that it has within the crystal, and no other was tried.", "r²SCAN can give a metal moments that the real one lacks, so the layer's may be false, and so may the bands that it has with them.", "The shortest contact between the crystal's layers is Se–Se.", "The layer was relaxed with about 14 Å of vacuum between its images, keeping its symmetry, and wasn't tested for distortions or unstable vibrations. Its cell is converged to about 0.3% by its stress, with any steps made between relaxations in fixed cells.", "The space group and the ground state are the bulk crystal's, as are the sizes of the errors in the later notes, though their warnings about the method hold for the layer too.", "The remaining notes are on the crystal's structure and ground state.", "r²SCAN+rVV10 can give a metal moments that are too large, or that the real one lacks, and can choose the wrong order."], "caution": "The crystal's structure or ground state is in some doubt; see the notes after the results.", "structure": {"free_layer": {"layer_group_in_its_standard_setting": "c2/m11", "cell": {"a": 6.799, "b": 9.483, "gamma": 100.31}, "columns": ["element", "x", "y", "height_Å", "moment_within_its_sphere_μB"], "atoms": [["Mn", 0.0, 0.0, 0.0, 3.32], ["Mn", 0.5, 0.0, 0.0, -3.32], ["Nb", 0.1772, 0.7074, -0.41, 0.0], ["Nb", 0.6772, 0.7074, -0.41, 0.0], ["Nb", 0.3228, 0.2926, 0.41, 0.0], ["Nb", 0.8228, 0.2926, 0.41, 0.0], ["Se", 0.4616, 0.8457, -1.932, 0.04], ["Se", 0.9616, 0.8457, -1.932, -0.04], ["Se", 0.052, 0.2079, -1.434, -0.05], ["Se", 0.552, 0.2079, -1.434, 0.05], ["Se", 0.3795, 0.5172, -1.35, 0.0], ["Se", 0.8794, 0.5172, -1.35, 0.0], ["Se", 0.1206, 0.4828, 1.35, 0.0], ["Se", 0.6206, 0.4828, 1.35, 0.0], ["Se", 0.448, 0.7921, 1.434, 0.05], ["Se", 0.948, 0.7921, 1.434, -0.05], ["Se", 0.0384, 0.1543, 1.932, -0.04], ["Se", 0.5384, 0.1543, 1.932, 0.04]], "relaxed_in": "r²SCAN+rVV10"}, "bulk_crystal": {"cell": {"a": 12.768, "b": 3.399, "c": 10.439, "beta": 117.79}, "sites": [["Mn", "2a", 0, 0, 0], ["Nb", "4i", 0.3255, 0, 0.7137], ["Se", "4i", 0.0021, 0, 0.2331], ["Se", "4i", 0.2132, 0, 0.1224], ["Se", "4i", 0.3373, 0, 0.4587]], "relaxed_in": "r²SCAN+rVV10", "starting_structure": "a calculated one from the Alexandria database"}}, "values": {"exfoliation_energy_meV_per_Å2": 21.8, "exfoliation_energy_meV_per_atom": 77, "layer_band_gap_eV": 0.0, "layer_work_function_eV": 5.24, "layer_magnetic_order": "antiferromagnetic", "layer_thickness_between_outermost_nuclei_Å": 3.86, "layer_strain_when_freed_percent": {"least": -0.3, "greatest": 0.0}, "layer_spacing_in_the_crystal_Å": 6.3, "shortest_contact_between_layers_Å": 3.54}, "ground_state": {"method": "r²SCAN+rVV10", "program": "dft", "energy_above_hull_meV_per_atom": 61, "magnetic_order": "antiferromagnetic"}, "notes_on_the_results": {"notes": ["The layer's bands touch or nearly do, so in this method any gap is under 0.05 eV.", "The cell given is the layer's magnetic one, with 2 times the area of its chemical cell.", "The remaining notes are on the crystal's structure and ground state.", "The ground state's bands, in r²SCAN+rVV10, touch or overlap only slightly, and that functional can close a real gap."]}, "run_times": {"this_property": ["r²SCAN+rVV10 single point, 12 runs (18 atoms, spin-polarised): from 35 s (48 k-points, cell with vacuum) to 3.0 min (528 k-points) on 16 vCPUs (Intel Xeon), summing to 26 min.", "r²SCAN+rVV10 relaxation in a fixed cell, 5 runs (18 atoms, 48 k-points, spin-polarised, cell with vacuum): from 44 s to 52 s (both of those: 5 steps) on 16 vCPUs (Intel Xeon), summing to 4.0 min.", "r²SCAN+rVV10 single point with band energies, 4 runs (18 atoms, 48 k-points, spin-polarised, cell with vacuum): from 40 s (bands at 15 k-points) to 3.5 min (bands at 101 k-points) on 16 vCPUs (Intel Xeon), summing to 8.9 min.", "Together these used 10 vCPU-hours."]}}